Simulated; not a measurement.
{"formula": "Y2Ir2Ge", "space_group": "C2/c", "property": "optical response and colour of a metal", "method": {"name": "r²SCAN", "program": "dft", "known_error": "In our tests on 21 metals, its reflectance near 633 nm missed the measured one by 4 percentage points in the median, but by 19 to 28 in copper, TiN and AuAl₂, and in an earlier test by 38 in VN."}, "notes": ["The spectrum is that of independent particles, without local fields or spin–orbit coupling. The free electrons' damping isn't calculated, but taken as 0.1 eV. The transitions between bands are smeared by 0.1 eV, and their lifetimes, which would smooth peaks and dips, are left out.", "A reflectance is a flat surface's at normal incidence, and the colour is that of its mirror reflection in daylight. They and ε are means over polarisations. The film is free-standing and has that mean ε, and the sunlight is AM1.5G. The sphere is far smaller than the wavelength, and a value for a range is a mean over photon energy.", "The lowest plasmon is taken as the first energy at which ε₁ rises through zero with an ε₂ under 2, or under 5 if that zero is sharp. The strongest peak of energy loss can lie far higher. Over 8 eV ε₁ often grazes zero, so the plasmon can be many eV wide, and another zero could have counted. Its energy hasn't been tested against measurement."], "structure": {"cell": {"a": 9.822, "b": 5.449, "c": 7.704, "beta": 102.9}, "sites": [["Y", "8f", 0.1477, 0.1444, 0.1492], ["Ir", "8f", 0.1336, 0.3651, 0.5003], ["Ge", "4e", 0, 0.6358, 0.25]], "relaxed_in": "r²SCAN", "starting_structure": "a calculated one from the Alexandria database"}, "values": {"unscreened_plasma_energy_of_free_electrons_eV": 2.75, "least_unscreened_plasma_energy_over_polarisations_eV": 2.29, "polarisation_of_plasmon_and_onset": "in the direction in which the crystal conducts best", "lowest_plasmon_eV": 14.44, "interband_onset_eV": null, "reflectance_percent": {"450 nm": 42, "550 nm": 44, "633 nm": 47, "650 nm": 48}, "permittivity_at_633_nm": {"ε1": 1.4, "ε2": 15}, "interband_ε2": {"0.5 eV": 61, "0.75 eV": 42, "1 eV": 32, "1.25 eV": 25, "1.5 eV": 21, "2 eV": 15, "3 eV": 14, "5 eV": 8.6}, "colour_CIELAB": {"L*": 72, "a*": 2, "b*": 2, "C*": 3}, "sunlight_absorbed_by_an_opaque_piece_percent": 48, "daylight_through_a_10_nm_film_percent": 32, "width_of_hyperbolic_range_eV": 0.0, "absorption_of_a_small_sphere_in_water_um2_per_um3": {"400 to 700 nm": 15, "700 to 1350 nm": 6.0}, "mean_interband_ε2_from_800_to_2500_nm": 34}, "ground_state": {"method": "r²SCAN", "program": "dft", "energy_above_hull_meV_per_atom": 5, "magnetic_order": "none"}, "notes_on_the_results": {"notes": ["The free electrons' plasma energy is 2.75 eV (3.3 at 8° from c, 2.5 along b and 2.3 nearly perpendicular to the bc plane). The plasmon is given for light polarised in the direction in which the crystal conducts best. That polarisation's ε₁ first rises through zero at 2.71 eV, but with an ε₂ of 12 that is too damped to count as a plasmon. The lowest zero that is sharp, or has little loss, is the plasmon at 14.44 eV.", "For light polarised in the direction in which the crystal conducts best, the ε₂ of the transitions between bands is already over 1 at 0.3 eV, the lowest energy that is looked at, so no onset is given. A clear window, in which it stays under 1 just above the plasmon, is looked for only where the plasmon lies under 5 eV.", "At 633 nm, by axis, ε is −2.6 + 17i at 38° from a, 3.3 + 12i along b and 3.5 + 16i at 50° from c. Depending on the polarisation, the reflectance runs from 41 to 54%, a contrast of 13 points.", "The absorption of a small sphere of it in water has no strong, clear peak between 0.5 and 5 eV, but rises to 55 μm² per μm³ by 5 eV. The sphere's plasmon needs ε₁ near −3.5 and a small ε₂.", "From 0.68 eV to 2.70 eV, ε₁ is negative for one polarisation and positive for another, and that is the widest of several such stretches. But to count as hyperbolic it has to be larger in size than ε₂ in both, and no such range is 0.05 eV wide. Within that stretch it comes nearest at 1.37 eV, where ε is −10 + 26i at 23° from c and 5.8 + 21i at 35° from a."]}, "run_times": {"this_property": ["r²SCAN single point with independent-particle optics (10 atoms, 300 k-points, 150-point k-mesh for the optics, 170 bands, k·p interpolation between the k-points): 36 s on 16 vCPUs (AMD EPYC)."]}}